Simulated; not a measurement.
{"series": "A molecule breaks one of a surface atom's bonds (the etchant: HF; the proton's relay: a group of the surface; the surface: β-Si₃N₄(10-10) with 4.5 NH₂ and 4.5 NH per nm²; the site: 1; the bond: to *N (a back bond); the atom's bonds to the solid: 3)", "what_changes": "the atom's end groups", "about": "These values are gathered from the members' own records, and the series may have further members that aren't given here. A pair of members is compared in the methods that have both. The methods disagree on it if two put it in opposite orders, each by more than any stated margin, and it's otherwise too close to tell if one is within that margin. Signs are counted likewise. A percentage is null where the mean size is within the margin. Agreement between methods doesn't show that they're right.", "quantities": [{"quantity": "the barrier from the lowest earlier minimum on the surface to the saddle, in eV", "methods_and_checks": ["Plane-wave PAW DFT on slabs in VASP 6.6.1, with no zero-point terms. A learned potential proposed the structures, r²SCAN+rVV10 converged them, and any other method is a single point on those. Where 17 saddles from the same search were set against experiments, mostly for small molecules on silicon and metals, r²SCAN+rVV10's energy from the gas was off by 0.38 eV on average (70% of their mean size), and too low in 16. Against seven measured activation energies of eliminations from silanes, halodisilanes and germanes in the gas, r²SCAN+rVV10 with zero-point terms was off by 0.18 eV on average (8%), and missed our mark on the changes between like reactions (0.28 eV off, or about 100% of their mean size). On those molecules ωB97M-V (7%) and CCSD(T) (5%) met our marks. The highest step of one atom's removal didn't predict the measured activation energies of eight whole etches of Si and SiO₂, and missed our mark. Three of those, all by halogens or their atoms, had a stage for which no path to a stable product was found, and the other five were off by 0.8 eV on average (about 80%). These checks, and any counts of repeated searches, are from calculations in our DFT code, another code. The quickest 26 of 28 steps that were searched afresh in both codes had the same sort of outcome, though in one a search found only a part of the path. Their r²SCAN+rVV10 barriers and other energies differed by a mean 0.018 eV (under 2%), and by at most 0.05 eV but for two reaction energies (0.13 and 0.28 eV), whose searches probably found different products. The other 2 weren't compared. RPBE has no dispersion term, so can put a state that dispersion binds, as it does a large adsorbed molecule, far too high. The methods' agreement is therefore also counted without it. A value “on a cluster” is a hybrid's on the slab, corrected to the named method on a cluster that is cut from it, and so isn't independent of that hybrid's."], "members": [{"member": "(NH₂)", "r²SCAN+rVV10": 1.91, "HSE06-D3(BJ)": 2.09, "rev-vdW-DF2": 1.89, "RPBE": 1.85, "ωB97M-V on a cluster": 2.04}, {"member": "F", "r²SCAN+rVV10": 2.02, "HSE06-D3(BJ)": 2.19, "rev-vdW-DF2": 2.0, "RPBE": 2.0, "ωB97M-V on a cluster": 2.18}], "agreement": {"margin": 0.03, "all methods but RPBE and ωB97M-V on a cluster": {"on_each_member's_sign": {"agree": 2, "disagree": 0}, "on_each_pair's_order": {"agree": 1, "disagree": 0}}, "all methods": {"on_each_member's_sign": {"agree": 2, "disagree": 0}, "on_each_pair's_order": {"agree": 1, "disagree": 0}}, "HSE06-D3(BJ) against r²SCAN+rVV10": {"on_each_member's_sign": {"agree": 2, "disagree": 0}, "on_each_pair's_order": {"agree": 1, "disagree": 0}, "mean_difference": 0.175, "mean_absolute_difference_as_percent_of_the_mean_size": 8.9, "mean_absolute_difference_in_changes_between_members_as_percent_of_their_mean_size": 9.1}, "rev-vdW-DF2 against r²SCAN+rVV10": {"on_each_member's_sign": {"agree": 2, "disagree": 0}, "on_each_pair's_order": {"agree": 1, "disagree": 0}, "mean_difference": -0.02, "mean_absolute_difference_as_percent_of_the_mean_size": 1.0, "mean_absolute_difference_in_changes_between_members_as_percent_of_their_mean_size": 0.0}, "RPBE against r²SCAN+rVV10": {"on_each_member's_sign": {"agree": 2, "disagree": 0}, "on_each_pair's_order": {"agree": 1, "disagree": 0}, "mean_difference": -0.04, "mean_absolute_difference_as_percent_of_the_mean_size": 2.0, "mean_absolute_difference_in_changes_between_members_as_percent_of_their_mean_size": 36.4}, "ωB97M-V on a cluster against r²SCAN+rVV10": {"on_each_member's_sign": {"agree": 2, "disagree": 0}, "on_each_pair's_order": {"agree": 1, "disagree": 0}, "mean_difference": 0.145, "mean_absolute_difference_as_percent_of_the_mean_size": 7.4, "mean_absolute_difference_in_changes_between_members_as_percent_of_their_mean_size": 27.3}}}, {"quantity": "the largest rise on the whole way from the reactants to the products, any desorption included, in eV", "methods_and_checks": ["Plane-wave PAW DFT on slabs in VASP 6.6.1, with no zero-point terms. A learned potential proposed the structures, r²SCAN+rVV10 converged them, and any other method is a single point on those. Where 17 saddles from the same search were set against experiments, mostly for small molecules on silicon and metals, r²SCAN+rVV10's energy from the gas was off by 0.38 eV on average (70% of their mean size), and too low in 16. Against seven measured activation energies of eliminations from silanes, halodisilanes and germanes in the gas, r²SCAN+rVV10 with zero-point terms was off by 0.18 eV on average (8%), and missed our mark on the changes between like reactions (0.28 eV off, or about 100% of their mean size). On those molecules ωB97M-V (7%) and CCSD(T) (5%) met our marks. The highest step of one atom's removal didn't predict the measured activation energies of eight whole etches of Si and SiO₂, and missed our mark. Three of those, all by halogens or their atoms, had a stage for which no path to a stable product was found, and the other five were off by 0.8 eV on average (about 80%). These checks, and any counts of repeated searches, are from calculations in our DFT code, another code. The quickest 26 of 28 steps that were searched afresh in both codes had the same sort of outcome, though in one a search found only a part of the path. Their r²SCAN+rVV10 barriers and other energies differed by a mean 0.018 eV (under 2%), and by at most 0.05 eV but for two reaction energies (0.13 and 0.28 eV), whose searches probably found different products. The other 2 weren't compared. RPBE has no dispersion term, so can put a state that dispersion binds, as it does a large adsorbed molecule, far too high. The methods' agreement is therefore also counted without it. A value “on a cluster” is a hybrid's on the slab, corrected to the named method on a cluster that is cut from it, and so isn't independent of that hybrid's."], "members": [{"member": "(NH₂)", "r²SCAN+rVV10": 1.91, "HSE06-D3(BJ)": 2.09, "rev-vdW-DF2": 1.89, "RPBE": 1.85, "ωB97M-V on a cluster": 2.04}, {"member": "F", "r²SCAN+rVV10": 2.02, "HSE06-D3(BJ)": 2.19, "rev-vdW-DF2": 2.0, "RPBE": 2.0, "ωB97M-V on a cluster": 2.18}], "agreement": {"margin": 0.03, "all methods but RPBE and ωB97M-V on a cluster": {"on_each_member's_sign": {"agree": 2, "disagree": 0}, "on_each_pair's_order": {"agree": 1, "disagree": 0}}, "all methods": {"on_each_member's_sign": {"agree": 2, "disagree": 0}, "on_each_pair's_order": {"agree": 1, "disagree": 0}}, "HSE06-D3(BJ) against r²SCAN+rVV10": {"on_each_member's_sign": {"agree": 2, "disagree": 0}, "on_each_pair's_order": {"agree": 1, "disagree": 0}, "mean_difference": 0.175, "mean_absolute_difference_as_percent_of_the_mean_size": 8.9, "mean_absolute_difference_in_changes_between_members_as_percent_of_their_mean_size": 9.1}, "rev-vdW-DF2 against r²SCAN+rVV10": {"on_each_member's_sign": {"agree": 2, "disagree": 0}, "on_each_pair's_order": {"agree": 1, "disagree": 0}, "mean_difference": -0.02, "mean_absolute_difference_as_percent_of_the_mean_size": 1.0, "mean_absolute_difference_in_changes_between_members_as_percent_of_their_mean_size": 0.0}, "RPBE against r²SCAN+rVV10": {"on_each_member's_sign": {"agree": 2, "disagree": 0}, "on_each_pair's_order": {"agree": 1, "disagree": 0}, "mean_difference": -0.04, "mean_absolute_difference_as_percent_of_the_mean_size": 2.0, "mean_absolute_difference_in_changes_between_members_as_percent_of_their_mean_size": 36.4}, "ωB97M-V on a cluster against r²SCAN+rVV10": {"on_each_member's_sign": {"agree": 2, "disagree": 0}, "on_each_pair's_order": {"agree": 1, "disagree": 0}, "mean_difference": 0.145, "mean_absolute_difference_as_percent_of_the_mean_size": 7.4, "mean_absolute_difference_in_changes_between_members_as_percent_of_their_mean_size": 27.3}}}, {"quantity": "the saddle's energy from the gas, in eV", "methods_and_checks": ["Plane-wave PAW DFT on slabs in VASP 6.6.1, with no zero-point terms. A learned potential proposed the structures, r²SCAN+rVV10 converged them, and any other method is a single point on those. Where 17 saddles from the same search were set against experiments, mostly for small molecules on silicon and metals, r²SCAN+rVV10's energy from the gas was off by 0.38 eV on average (70% of their mean size), and too low in 16. Against seven measured activation energies of eliminations from silanes, halodisilanes and germanes in the gas, r²SCAN+rVV10 with zero-point terms was off by 0.18 eV on average (8%), and missed our mark on the changes between like reactions (0.28 eV off, or about 100% of their mean size). On those molecules ωB97M-V (7%) and CCSD(T) (5%) met our marks. The highest step of one atom's removal didn't predict the measured activation energies of eight whole etches of Si and SiO₂, and missed our mark. Three of those, all by halogens or their atoms, had a stage for which no path to a stable product was found, and the other five were off by 0.8 eV on average (about 80%). These checks, and any counts of repeated searches, are from calculations in our DFT code, another code. The quickest 26 of 28 steps that were searched afresh in both codes had the same sort of outcome, though in one a search found only a part of the path. Their r²SCAN+rVV10 barriers and other energies differed by a mean 0.018 eV (under 2%), and by at most 0.05 eV but for two reaction energies (0.13 and 0.28 eV), whose searches probably found different products. The other 2 weren't compared. RPBE has no dispersion term, so can put a state that dispersion binds, as it does a large adsorbed molecule, far too high. The methods' agreement is therefore also counted without it. A value “on a cluster” is a hybrid's on the slab, corrected to the named method on a cluster that is cut from it, and so isn't independent of that hybrid's."], "members": [{"member": "(NH₂)", "r²SCAN+rVV10": 1.01, "HSE06-D3(BJ)": 1.24, "rev-vdW-DF2": 1.03, "RPBE": 1.34, "ωB97M-V on a cluster": 1.28}, {"member": "F", "r²SCAN+rVV10": 1.07, "HSE06-D3(BJ)": 1.28, "rev-vdW-DF2": 1.08, "RPBE": 1.39, "ωB97M-V on a cluster": 1.34}], "agreement": {"margin": 0.03, "all methods but RPBE and ωB97M-V on a cluster": {"on_each_member's_sign": {"agree": 2, "disagree": 0}, "on_each_pair's_order": {"agree": 1, "disagree": 0}}, "all methods": {"on_each_member's_sign": {"agree": 2, "disagree": 0}, "on_each_pair's_order": {"agree": 1, "disagree": 0}}, "HSE06-D3(BJ) against r²SCAN+rVV10": {"on_each_member's_sign": {"agree": 2, "disagree": 0}, "on_each_pair's_order": {"agree": 1, "disagree": 0}, "mean_difference": 0.22, "mean_absolute_difference_as_percent_of_the_mean_size": 21.2, "mean_absolute_difference_in_changes_between_members_as_percent_of_their_mean_size": 33.3}, "rev-vdW-DF2 against r²SCAN+rVV10": {"on_each_member's_sign": {"agree": 2, "disagree": 0}, "on_each_pair's_order": {"agree": 1, "disagree": 0}, "mean_difference": 0.015, "mean_absolute_difference_as_percent_of_the_mean_size": 1.4, "mean_absolute_difference_in_changes_between_members_as_percent_of_their_mean_size": 16.7}, "RPBE against r²SCAN+rVV10": {"on_each_member's_sign": {"agree": 2, "disagree": 0}, "on_each_pair's_order": {"agree": 1, "disagree": 0}, "mean_difference": 0.325, "mean_absolute_difference_as_percent_of_the_mean_size": 31.2, "mean_absolute_difference_in_changes_between_members_as_percent_of_their_mean_size": 16.7}, "ωB97M-V on a cluster against r²SCAN+rVV10": {"on_each_member's_sign": {"agree": 2, "disagree": 0}, "on_each_pair's_order": {"agree": 1, "disagree": 0}, "mean_difference": 0.27, "mean_absolute_difference_as_percent_of_the_mean_size": 26.0, "mean_absolute_difference_in_changes_between_members_as_percent_of_their_mean_size": 0.0}}}, {"quantity": "the adsorption energy, in eV", "methods_and_checks": ["Plane-wave PAW DFT on slabs in VASP 6.6.1, with no zero-point terms. A learned potential proposed the structures, r²SCAN+rVV10 converged them, and any other method is a single point on those. Where 17 saddles from the same search were set against experiments, mostly for small molecules on silicon and metals, r²SCAN+rVV10's energy from the gas was off by 0.38 eV on average (70% of their mean size), and too low in 16. Against seven measured activation energies of eliminations from silanes, halodisilanes and germanes in the gas, r²SCAN+rVV10 with zero-point terms was off by 0.18 eV on average (8%), and missed our mark on the changes between like reactions (0.28 eV off, or about 100% of their mean size). On those molecules ωB97M-V (7%) and CCSD(T) (5%) met our marks. The highest step of one atom's removal didn't predict the measured activation energies of eight whole etches of Si and SiO₂, and missed our mark. Three of those, all by halogens or their atoms, had a stage for which no path to a stable product was found, and the other five were off by 0.8 eV on average (about 80%). These checks, and any counts of repeated searches, are from calculations in our DFT code, another code. The quickest 26 of 28 steps that were searched afresh in both codes had the same sort of outcome, though in one a search found only a part of the path. Their r²SCAN+rVV10 barriers and other energies differed by a mean 0.018 eV (under 2%), and by at most 0.05 eV but for two reaction energies (0.13 and 0.28 eV), whose searches probably found different products. The other 2 weren't compared. RPBE has no dispersion term, so can put a state that dispersion binds, as it does a large adsorbed molecule, far too high. The methods' agreement is therefore also counted without it. A value “on a cluster” is a hybrid's on the slab, corrected to the named method on a cluster that is cut from it, and so isn't independent of that hybrid's."], "members": [{"member": "(NH₂)", "r²SCAN+rVV10": -0.9, "HSE06-D3(BJ)": -0.85, "rev-vdW-DF2": -0.86, "RPBE": -0.51, "ωB97M-V on a cluster": -0.76}, {"member": "F", "r²SCAN+rVV10": -0.95, "HSE06-D3(BJ)": -0.91, "rev-vdW-DF2": -0.92, "RPBE": -0.6, "ωB97M-V on a cluster": -0.84}], "agreement": {"margin": 0.03, "all methods but RPBE and ωB97M-V on a cluster": {"on_each_member's_sign": {"agree": 2, "disagree": 0}, "on_each_pair's_order": {"agree": 1, "disagree": 0}}, "all methods": {"on_each_member's_sign": {"agree": 2, "disagree": 0}, "on_each_pair's_order": {"agree": 1, "disagree": 0}}, "HSE06-D3(BJ) against r²SCAN+rVV10": {"on_each_member's_sign": {"agree": 2, "disagree": 0}, "on_each_pair's_order": {"agree": 1, "disagree": 0}, "mean_difference": 0.045, "mean_absolute_difference_as_percent_of_the_mean_size": 4.9, "mean_absolute_difference_in_changes_between_members_as_percent_of_their_mean_size": 20.0}, "rev-vdW-DF2 against r²SCAN+rVV10": {"on_each_member's_sign": {"agree": 2, "disagree": 0}, "on_each_pair's_order": {"agree": 1, "disagree": 0}, "mean_difference": 0.035, "mean_absolute_difference_as_percent_of_the_mean_size": 3.8, "mean_absolute_difference_in_changes_between_members_as_percent_of_their_mean_size": 20.0}, "RPBE against r²SCAN+rVV10": {"on_each_member's_sign": {"agree": 2, "disagree": 0}, "on_each_pair's_order": {"agree": 1, "disagree": 0}, "mean_difference": 0.37, "mean_absolute_difference_as_percent_of_the_mean_size": 40.0, "mean_absolute_difference_in_changes_between_members_as_percent_of_their_mean_size": 80.0}, "ωB97M-V on a cluster against r²SCAN+rVV10": {"on_each_member's_sign": {"agree": 2, "disagree": 0}, "on_each_pair's_order": {"agree": 1, "disagree": 0}, "mean_difference": 0.125, "mean_absolute_difference_as_percent_of_the_mean_size": 13.5, "mean_absolute_difference_in_changes_between_members_as_percent_of_their_mean_size": 60.0}}}, {"quantity": "the reaction energy, in eV", "methods_and_checks": ["Plane-wave PAW DFT on slabs in VASP 6.6.1, with no zero-point terms. A learned potential proposed the structures, r²SCAN+rVV10 converged them, and any other method is a single point on those. Where 17 saddles from the same search were set against experiments, mostly for small molecules on silicon and metals, r²SCAN+rVV10's energy from the gas was off by 0.38 eV on average (70% of their mean size), and too low in 16. Against seven measured activation energies of eliminations from silanes, halodisilanes and germanes in the gas, r²SCAN+rVV10 with zero-point terms was off by 0.18 eV on average (8%), and missed our mark on the changes between like reactions (0.28 eV off, or about 100% of their mean size). On those molecules ωB97M-V (7%) and CCSD(T) (5%) met our marks. The highest step of one atom's removal didn't predict the measured activation energies of eight whole etches of Si and SiO₂, and missed our mark. Three of those, all by halogens or their atoms, had a stage for which no path to a stable product was found, and the other five were off by 0.8 eV on average (about 80%). These checks, and any counts of repeated searches, are from calculations in our DFT code, another code. The quickest 26 of 28 steps that were searched afresh in both codes had the same sort of outcome, though in one a search found only a part of the path. Their r²SCAN+rVV10 barriers and other energies differed by a mean 0.018 eV (under 2%), and by at most 0.05 eV but for two reaction energies (0.13 and 0.28 eV), whose searches probably found different products. The other 2 weren't compared. RPBE has no dispersion term, so can put a state that dispersion binds, as it does a large adsorbed molecule, far too high. The methods' agreement is therefore also counted without it. A value “on a cluster” is a hybrid's on the slab, corrected to the named method on a cluster that is cut from it, and so isn't independent of that hybrid's."], "members": [{"member": "(NH₂)", "note": "It's to the lowest product found. The path's own is -0.49 eV in r²SCAN+rVV10.", "r²SCAN+rVV10": -0.85, "HSE06-D3(BJ)": -0.63, "rev-vdW-DF2": -0.76, "RPBE": -0.45}, {"member": "F", "note": "It's to the lowest product found. The path's own is -0.45 eV in r²SCAN+rVV10.", "r²SCAN+rVV10": -0.69, "HSE06-D3(BJ)": -0.49, "rev-vdW-DF2": -0.61, "RPBE": -0.3}], "agreement": {"margin": 0.03, "all methods but RPBE": {"on_each_member's_sign": {"agree": 2, "disagree": 0}, "on_each_pair's_order": {"agree": 1, "disagree": 0}}, "all methods": {"on_each_member's_sign": {"agree": 2, "disagree": 0}, "on_each_pair's_order": {"agree": 1, "disagree": 0}}, "HSE06-D3(BJ) against r²SCAN+rVV10": {"on_each_member's_sign": {"agree": 2, "disagree": 0}, "on_each_pair's_order": {"agree": 1, "disagree": 0}, "mean_difference": 0.21, "mean_absolute_difference_as_percent_of_the_mean_size": 27.3, "mean_absolute_difference_in_changes_between_members_as_percent_of_their_mean_size": 12.5}, "rev-vdW-DF2 against r²SCAN+rVV10": {"on_each_member's_sign": {"agree": 2, "disagree": 0}, "on_each_pair's_order": {"agree": 1, "disagree": 0}, "mean_difference": 0.085, "mean_absolute_difference_as_percent_of_the_mean_size": 11.0, "mean_absolute_difference_in_changes_between_members_as_percent_of_their_mean_size": 6.3}, "RPBE against r²SCAN+rVV10": {"on_each_member's_sign": {"agree": 2, "disagree": 0}, "on_each_pair's_order": {"agree": 1, "disagree": 0}, "mean_difference": 0.395, "mean_absolute_difference_as_percent_of_the_mean_size": 51.3, "mean_absolute_difference_in_changes_between_members_as_percent_of_their_mean_size": 6.3}}}]}